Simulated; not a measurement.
{"formula": "SrZn3Sn2", "space_group": "C2/m", "property": "optical response and colour of a metal", "method": {"name": "r²SCAN", "program": "dft", "known_error": "In our tests on 21 metals, its reflectance near 633 nm missed the measured one by 4 percentage points in the median, but by 19 to 28 in copper, TiN and AuAl₂, and in an earlier test by 38 in VN."}, "notes": ["The spectrum is that of independent particles, without local fields or spin–orbit coupling. The free electrons' damping isn't calculated, but taken as 0.1 eV. The transitions between bands are smeared by 0.1 eV, and their lifetimes, which would smooth peaks and dips, are left out.", "A reflectance is a flat surface's at normal incidence, and the colour is that of its mirror reflection in daylight. They and ε are means over polarisations. The film is free-standing and has that mean ε, and the sunlight is AM1.5G. The sphere is far smaller than the wavelength, and a value for a range is a mean over photon energy.", "The lowest plasmon is taken as the first energy at which ε₁ rises through zero with an ε₂ under 2, or under 5 if that zero is sharp. The strongest peak of energy loss can lie far higher. Over 8 eV ε₁ often grazes zero, so the plasmon can be many eV wide, and another zero could have counted. Its energy hasn't been tested against measurement.", "The remaining notes are on the crystal's structure and ground state.", "r²SCAN puts grey tin, the reference for Sn, about 0.1 eV per atom too far below white tin, the metal (against the real difference in Mehl et al., arXiv:2010.07168). So a metal's formation energy can be about 0.1 eV too high for each Sn atom, as our fit to measured intermetallics also finds, with a wide scatter. That changes its energy above the hull only where elemental Sn is a competing phase."], "caution": "The crystal's structure or ground state is in some doubt; see the notes after the results.", "structure": {"cell": {"a": 17.223, "b": 4.556, "c": 7.756, "beta": 111.18}, "sites": [["Sr", "4i", 0.1414, 0, 0.08], ["Zn", "4i", 0.0439, 0, 0.4058], ["Zn", "4i", 0.336, 0, 0.5677], ["Zn", "4i", 0.361, 0, 0.2463], ["Sn", "4i", 0.2055, 0, 0.6819], ["Sn", "4i", 0.4951, 0, 0.8075]], "relaxed_in": "r²SCAN", "starting_structure": "a calculated one from the Alexandria database"}, "values": {"unscreened_plasma_energy_of_free_electrons_eV": 2.65, "least_unscreened_plasma_energy_over_polarisations_eV": 1.91, "polarisation_of_plasmon_and_onset": "in the direction in which the crystal conducts best", "lowest_plasmon_eV": 11.94, "interband_onset_eV": null, "reflectance_percent": {"450 nm": 60, "550 nm": 60, "633 nm": 59, "650 nm": 59}, "permittivity_at_633_nm": {"ε1": 4.2, "ε2": 32}, "interband_ε2": {"0.5 eV": 32, "0.75 eV": 34, "1 eV": 29, "1.25 eV": 31, "1.5 eV": 33, "2 eV": 32, "3 eV": 19, "5 eV": 4.8}, "colour_CIELAB": {"L*": 82, "a*": 0, "b*": 0, "C*": 0}, "sunlight_absorbed_by_an_opaque_piece_percent": 42, "daylight_through_a_10_nm_film_percent": 15, "width_of_hyperbolic_range_eV": 0.0, "absorption_of_a_small_sphere_in_water_um2_per_um3": {"400 to 700 nm": 11, "700 to 1350 nm": 3.5}, "mean_interband_ε2_from_800_to_2500_nm": 32}, "ground_state": {"method": "r²SCAN", "program": "dft", "energy_above_hull_meV_per_atom": 105, "magnetic_order": "none"}, "notes_on_the_results": {"notes": ["The free electrons' plasma energy is 2.65 eV (3.5 along b, 2.3 at 10° from c and 1.9 nearly perpendicular to the bc plane). The plasmon is given for light polarised in the direction in which the crystal conducts best. That polarisation's ε₁ first rises through zero at 0.57 eV, but with an ε₂ of 36 that is too damped to count as a plasmon. The lowest zero that is sharp, or has little loss, is the plasmon at 11.94 eV.", "Up to 8 eV, the mean ε₂ of the transitions between bands has a local peak of 34 at 1.4 eV. For light polarised in the direction in which the crystal conducts best, the ε₂ of the transitions between bands is already over 1 at 0.3 eV, the lowest energy that is looked at, so no onset is given. A clear window, in which it stays under 1 just above the plasmon, is looked for only where the plasmon lies under 5 eV.", "At 633 nm, depending on the polarisation, the reflectance runs from 57 to 60%, a contrast of 3 points.", "The absorption of a small sphere of it in water has no strong, clear peak between 0.5 and 5 eV, but rises to 89 μm² per μm³ by 5 eV. The sphere's plasmon needs ε₁ near −3.5 and a small ε₂.", "From 0.3 eV, the lowest energy that is looked at, to 0.56 eV, ε₁ is negative for one polarisation and positive for another, and that is the widest of several such stretches. But to count as hyperbolic it has to be larger in size than ε₂ in both, and no such range is 0.05 eV wide. Within that stretch it comes nearest at 0.35 eV, where ε is −47 + 60i along b and 30 + 38i nearly perpendicular to the bc plane.", "The remaining notes are on the crystal's structure and ground state.", "The crystal's relaxation moved far from the starting structure."]}, "run_times": {"this_property": ["r²SCAN single point with independent-particle optics (12 atoms, 240 k-points, 120-point k-mesh for the optics, 165 bands, k·p interpolation between the k-points): 2.4 min on 16 vCPUs (Intel Xeon)."]}}